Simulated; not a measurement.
{"formula": "HgZnTe2", "space_group": "Pmn2_1", "property": "second-order optical susceptibility", "method": {"name": "r²SCAN perturbation theory to third order, for the electrons at low frequency with the ions held, on the structure from r²SCAN+rVV10", "program": "The DFT code, with our own scripts for the figures over directions", "known_error": "The error of these figures isn't known, since our tests against measurement counted no such run."}, "notes": ["The response has local fields but no excitons, and keeps r²SCAN's own gap, which is about 0.5 eV on its k-mesh, though a mesh can miss the band edges.", "A direction in square brackets is a lattice vector's.", "If spin–orbit coupling, which this response leaves out, makes the real gap narrower than r²SCAN's is without it, the electrons' response is probably larger, and if it closes or inverts the gap these values don't hold.", "The remaining notes are on the crystal's structure and ground state.", "The ground state's two gaps alone don't show whether spin–orbit coupling has inverted the bands.", "With spin–orbit coupling a gap in r²SCAN+rVV10 is usually too narrow, unless the bands are inverted, so it needn't be nearer the real one than the gap without."], "caution": "Some of these results are doubtful; see the notes after them.", "values": {"powder_d_pm_per_V": null, "largest_d_with_pump_and_harmonic_polarised_alike_pm_per_V": null}, "structure": {"cell": {"a": 4.439, "b": 8.916, "c": 6.302}, "sites": [["Hg", "2a", 0, 0.1388, 0], ["Zn", "2a", 0, 0.6185, -0.0003], ["Te", "2a", 0, 0.3907, 0.2679], ["Te", "2a", 0, 0.8652, 0.2264]], "relaxed_in": "r²SCAN+rVV10", "starting_structure": "a calculated one from the Alexandria database"}, "ground_state": {"method": "r²SCAN+rVV10", "program": "dft", "energy_above_hull_meV_per_atom": 8, "magnetic_order": "none"}, "notes_on_the_results": {"notes": ["This run failed a check, so its figures are only in these notes, as calculated, and aren't given as values. In r²SCAN+rVV10 the least direct gap is only 0.50 eV, under our limit of 0.7 eV, below which a response of third order depends strongly on the gap, and may not be converged.", "d = χ⁽²⁾/2 in pm/V, with x, y and z along a, b and c: d₃₂ = +221, d₃₁ = −207, d₃₃ = +19.2, and symmetry gives the rest.", "Kurtz and Perry's root mean square over orientations, as for a powder, is 181 pm/V. With the pump and its harmonic polarised alike, d reaches 259 pm/V, along [011].", "The electrons' refractive index at low frequency is 3.235 for light polarised along a, 3.262 along b and 3.195 along c. Miller's ratio, the powder's d over the cube of the mean susceptibility of 9.44, is 0.216 pm/V. The run bounds its own numerical error at 0.30 pm/V in an entry of d.", "The remaining notes are on the crystal's structure and ground state.", "Another structure of this formula, one built by analogy in space group I-42d, lies 6 meV per atom below the crystal.", "In r²SCAN+rVV10, a gap as narrow as this crystal's is often half the real one, or less."]}, "run_times": {"this_property": ["r²SCAN DFPT Raman tensors and χ⁽²⁾ with their ground state (8 atoms, 60 k-points, 490-point k-mesh for the density and further k-points of its own for the field's response): 25 min on 16 vCPUs (AMD EPYC)."]}}